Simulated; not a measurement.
{"formula": "Mo3Si", "space_group": "Pm-3n", "property": "the elastic constants, and the bulk, shear and Young's moduli", "method": {"name": "small strains, starting from the crystal as relaxed in PBE+D3", "program": "our DFT code", "run_in": "PBE+D3", "as_run": ["Our DFT code strained the relaxed crystal, in PBE+D3."], "in_general": "The cell is strained slightly along each independent direction, its atoms are relaxed, and the elastic constants are read from the stresses, in the ground state's own method and magnetic order. The moduli are Hill's means for a dense polycrystal at 0 K. They say how a perfect crystal gives at first, and nothing of when it yields or breaks. Our DFT code, VASP or ABINIT gives the forces and stresses, and our own scripts fit the constants to them. Outside our DFT code they also relax the atoms, and they correct VASP's stress for its cutoff."}, "notes": ["Our DFT code strained the relaxed crystal, in PBE+D3."], "structure": {"cell": {"a": 4.857}, "sites": [["Mo", "6c", 0.25, 0, 0.5], ["Si", "2a", 0, 0, 0]], "relaxed_in": "PBE+D3", "starting_structure": "a measured one from the Crystallography Open Database"}, "values": {"bulk_modulus_in_GPa": 268, "shear_modulus_in_GPa": 142, "Young's_modulus_in_GPa": 362}, "notes_on_the_results": {"notes": ["Elastic constants in GPa (atoms relaxed under strains of about 2%): C₁₁ = 509, C₁₂ = 147, C₄₄ = 120.", "A polycrystal, by Hill's mean: bulk modulus 268 GPa, shear modulus 142 GPa, Young's modulus 362 GPa, Poisson's ratio 0.27."]}, "run_times": {"this_calculation": ["Our DFT code, PBE+D3 relaxation in a fixed cell for the elastic constants, 2 runs (8 atoms, 14×14×14 k-mesh, 4 steps): 20 to 47 s each on 16 vCPUs."]}}